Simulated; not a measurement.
{"formula": "Sr2NdCu2NbO8", "space_group": "I4/mcm", "property": "surface energy and band edges", "of": {"face": "(1 0 1)", "terminations": ["CuO, with Sr at 0.44 Å, O at 0.53 Å, half a plane of O at 0.63 Å and Nb at 0.97 Å beneath it as cut", "half a plane of O, with Nd at 0.97 Å beneath it as cut"]}, "method": {"name": "r²SCAN on a slab", "program": "our DFT code"}, "notes": ["The cut isn't flat, but goes round some atoms.", "The cut breaks 12.1 Sr–O (2.77 to 2.79 Å), 6.1 Cu–O (1.94 Å), 6.1 Nd–O (2.47 to 2.49 Å) and 3.0 Nb–O (2.00 Å) bonds per nm², for the two new faces together.", "The slab's two sides differ, so its energy and stress are their means, and any pair of numbers is in the order of the terminations.", "The slab is bare and stoichiometric. A learned potential (PET-OMat) chose its cut.", "The remaining notes are on the crystal's structure and ground state.", "Nd is calculated as trivalent, with its 4f electrons held in the core, so their moment and levels are left out. Its PAW file is pslibrary's, regenerated with an added f projector that was set by agreement with VASP.", "r²SCAN can choose the wrong magnetic order, or give one to a crystal that really has none."], "caution": "Some of these results are doubtful; see the notes after them.", "structure": {"cell": {"a": 5.487, "c": 23.42}, "sites": [["Sr", "8g", 0, 0.5, 0.099], ["Nd", "4b", 0, 0.5, 0.25], ["Cu", "8f", 0, 0, 0.1779], ["Nb", "4c", 0, 0, 0], ["O", "8f", 0, 0, 0.0832], ["O", "8h", 0.1852, 0.6852, 0], ["O", "16l", 0.2484, 0.7484, 0.3162]], "relaxed_in": "r²SCAN", "starting_structure": "a calculated one from the Open Quantum Materials Database", "slab": {"atoms": 84, "thickness_A": 16.0, "surface_cell": {"a": 5.49, "b": 12.34, "gamma": 102.8}}}, "values": {"mean_surface_energy_J_per_m2": null, "ionisation_energy_eV": null, "electron_affinity_eV": null}, "ground_state": {"method": "r²SCAN", "program": "our DFT code", "energy_above_hull_meV_per_atom": 0, "magnetic_order_without_4f_moments": "antiferromagnetic"}, "notes_on_the_results": {"notes": ["As cut, the slab has an electric field inside, from a polar cut or from charge that passes between its sides, and it wasn't relaxed. Another termination of this face needn't have one. Such a field tilts a slab's levels, and makes its energy depend on its thickness. So its figures are unreliable, and none is given as a value.", "The remaining notes are on the crystal's structure and ground state.", "Without a U, the gap in r²SCAN of a compound with moments on an open d shell can be several times too narrow."], "on_the_method": {"known_error": "None applies, since it gives no value."}}, "run_times": {"this_property": ["The learned potential PET-OMat, first guess at the structure, which DFT may not use (28 atoms): 9 s on 4 vCPUs (AMD EPYC).", "The learned potential PET-OMat, screening and relaxations of candidate slabs, 6 runs: from 89 s (at most 96 atoms, 1 face) to 5.4 min (at most 200 atoms, 6 faces) on 16 vCPUs, summing to 18 min.", "Our DFT code, r²SCAN relaxation in a fixed cell, 4 runs (6 k-points, spin-polarised, cell with vacuum): from 2.4 min (84 atoms, 7 steps) to 5.7 min (168 atoms, 7 steps) on 16 vCPUs (AMD EPYC), summing to 17 min.", "Our DFT code, r²SCAN single point, 20 runs (spin-polarised): from 33 s (28 atoms, 126 k-points) to 8.8 min (140 atoms, 12 k-points, cell with vacuum) on 16 vCPUs (AMD EPYC), summing to 71 min.", "Our DFT code, r²SCAN single point, 2 runs (140 atoms, spin-polarised, cell with vacuum): 12 min (35 k-points) and 23 min (40 k-points) on 32 vCPUs (Intel Xeon).", "Our DFT code, r²SCAN single point with band energies, 3 runs (spin-polarised): from 11 s (28 atoms, 64 k-points, bands at 1 k-point) to 13 min (168 atoms, 8 k-points, bands at 17 k-points, cell with vacuum) on 16 vCPUs (AMD EPYC), summing to 21 min.", "Our DFT code, r²SCAN single point with band energies (28 atoms, 25 k-points, bands at 1 k-point, spin-polarised): 16 s on 4 vCPUs (AMD EPYC).", "Our DFT code, HSE06 single point with band energies (28 atoms, 25 k-points, bands at 3 k-points, spin-polarised): 9.9 min on 16 vCPUs (AMD EPYC).", "Our DFT code, HSE06 single point (112 atoms, 3 k-points, spin-polarised, cell with vacuum): 5.0 h on 32 vCPUs (Intel Xeon).", "Together these used 215 vCPU-hours.", "These runs were for 6 cuts of its faces together."]}}